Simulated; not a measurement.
{"step": "W((CH3)3CN)2(N(CH3)2)2* → W(CH3C(CH2)(CH3)N)((CH3)3CN)(N(CH3)2)2* + H*", "face": "tetragonal WSi₂(112)", "about": "Part of a network of reactions for the thermal atomic layer deposition of WSi2 on itself. The slab was cut from the crystal at rev-vdW-DF2's lattice (a = 3.226, c = 7.858 Å), and is 8.4 Å thick, with its lowest 57% of atoms held and Si outermost. In rev-vdW-DF2 it had the lowest surface energy of 19 endings of 9 low-index faces that aren't polar, each in its smallest cell, at chemical potentials midway between those of the film's equilibria with its two neighbouring solids. In rev-vdW-DF2's tests of this slab with Cl, CO and an adatom, a finer k-mesh than the energies' moved an energy of adsorption by up to 0.005 eV (0.3%), a wider cell (where the site was the same) by 0.04 eV (2.4%), and more held layers by 0.09 eV (5.5%), where the percentages are of those energies' mean size. Its outer atoms shift off their symmetric places, in patterns that lie within 0.02 eV a cell of one another. The film is taken to be this form of the crystal, though it may grow in another, or be amorphous.", "method": "Plane-wave PAW DFT in our DFT code. rev-vdW-DF2 made the structures and vibrations, from starts that learned potentials proposed, and r²SCAN+rVV10, optB88-vdW and RPBE are single points on those structures. optB88-vdW is close kin to rev-vdW-DF2, so their agreement shows little, and RPBE has no dispersion, so it binds large fragments too weakly. A star marks what is adsorbed. Each fragment is alone in its cell on a clean face, where a film that grows is crowded and rough. Energies are electronic, with no zero-point energy unless they say so. The slab is W32Si80, with its lowest 64 atoms held, in a cell of 1.66 nm² by 27.5 Å, with a dipole correction. Its k-mesh is 2×2 shifted for structures and 3×3 shifted for energies, which are extrapolated from a Gaussian smearing of 0.2 eV. Each energy had a search for lower electronic states. rev-vdW-DF2's also tested for a magnet, and the other methods have spin only where it found one. Wavenumbers are with the slab held still, so by the reduced mass the stretch of a bond to one of its atoms is too low, by up to about half where that atom is much the lighter. Reactants and products are each at their lowest found, and apart, from runs that aren't among those timed here. For a metal complex that any cycle doses, a whole silane, H2, O2, O3 and N2O, that is only among the forms in which it lands from the gas. Free molecules and solids were relaxed in rev-vdW-DF2 too, in cells and meshes of their own, and each method has one cutoff for them and the slab. Atoms count as bonded within 1.22 times the sum of their covalent radii plus 0.1 Å, and hollows of different stacking aren't told apart.", "search": "The learned potential PET-MAD began 18 scans and 40 guesses with the bonds half made, and refined the lowest, which it also tried at 24 other places. Another learned potential climbed from 32 copies of the lowest tops. A second search began from a low pose of W((CH3)3CN)2(N(CH3)2)2* that DFT had relaxed. DFT tried 4 of the lowest paths, and a lower one may exist. Moves between sites and conformers are taken to be faster than the step. One calculator jumped between all these structures, which is the likely cause of any warning on its trajectory's energy.", "known_errors": ["Against 15 barriers of small molecules on Ru, Rh, Ir and NiAl, derived from measurements (three are those of functionals that match molecular beams, one of them RPBE), the mean absolute error was 0.41 eV (46% of the mean size) in rev-vdW-DF2, 0.50 (55%) in r²SCAN+rVV10, 0.35 (39%) in optB88-vdW and 0.16 (18%) in RPBE. On average rev-vdW-DF2 put the 7 from the gas 0.56 eV (77%) too low, the 5 splittings on the surface 0.29 eV (31%) too low and the 3 recombinations 0.28 eV (22%) too high. In rev-vdW-DF2, 29 differences between them of over 0.2 eV (0.87 on average) were 58% off, and 86% had the right sign. So rev-vdW-DF2 missed our pass mark (0.2 eV and 25%, with differences under 50% off and 85% right in sign). RPBE met it. Trends between faces are barely tested. No measured case had a halogen, a precursor or a large ligand, or was on Mo or a silicide.", "In all 26 whole reactions that were checked against tabulated enthalpies (of metal halides, carbonyls and RuO₄), all four methods put the way from the gaseous precursor to the film too far uphill, by a mean 1.6 to 1.9 eV a molecule (47% to 57% of the mean size). Their spread doesn't show this error, and how it's shared among the steps is unknown.", "A random 162 steps were searched again on PET-MAD alone, about three times as hard and from another seed. In rev-vdW-DF2 its top was over 0.1 eV lower (about 14% of a typical barrier) in 24, and that much higher in 11. Only 10 of the lower ones were converged saddles that lead to the products, and those were at most 0.5 eV lower.", "As a test of the program alone, VASP made r²SCAN+rVV10 single points on the same structures for 1099 steps of smaller fragments without spin. Its barriers differed from our DFT code's by a mean 0.004 eV (0.6% of their mean size), and by at most 0.03."], "outcome": "The top is a saddle that was converged on DFT's forces, with a negative curvature along its mode. DFT relaxations from its two sides gave the structures before and after it. Those could stop at 0.05 eV/Å, so either may be a shelf and no true minimum.", "top_above_the_reactants_eV": {"rev-vdW-DF2": 1.73, "r²SCAN+rVV10": 1.73, "optB88-vdW": 1.84, "RPBE": 1.96, "range": "0.23 eV, 13% of their mean size (0.11 eV without RPBE)"}, "top_above_the_free_molecule_eV": {"rev-vdW-DF2": -1.39, "r²SCAN+rVV10": -1.88, "optB88-vdW": -1.42, "RPBE": 1.93, "range": "3.81 eV, 230% of their mean size (0.49 eV without RPBE)", "signs": "differ, but only by RPBE's"}, "reaction_energy_eV": {"rev-vdW-DF2": -0.57, "r²SCAN+rVV10": -0.66, "optB88-vdW": -0.57, "RPBE": -0.19, "range": "0.47 eV, 94% of their mean size (0.09 eV without RPBE)", "signs": "agree"}, "rates": {"about": "By transition-state theory, at kT/h over the highest in free energy of the top and the two sides, with no tunnelling, diffusion or count of equivalent paths. Where two fragments meet, a constant is per site, and is to be multiplied by both coverages. The adsorbate's atoms vibrate harmonically on a rigid slab, with imaginary modes and those under 50 cm⁻¹ raised to that, which understates the entropy of what is loosely bound.", "°C": [200, 300, 400], "forward": {"rev-vdW-DF2_zero_point_change_to_the_top_eV": -0.21, "rev-vdW-DF2_prefactor_over_the_top_at_300_°C_per_s": "3.3e+12", "log10_rate_constant_per_s": {"rev-vdW-DF2": [-3.8, -0.9, 1.2], "r²SCAN+rVV10": [-3.8, -0.9, 1.2], "optB88-vdW": [-4.9, -1.8, 0.4], "RPBE": [-6.2, -2.9, -0.6], "range": [2.4, 2.0, 1.8], "range_without_RPBE": [1.1, 0.9, 0.8]}}, "backward": {"rev-vdW-DF2_zero_point_change_to_the_top_eV": -0.09, "rev-vdW-DF2_prefactor_over_the_top_at_300_°C_per_s": "3.9e+13", "log10_rate_constant_per_s": {"rev-vdW-DF2": [-10.0, -5.8, -2.9], "r²SCAN+rVV10": [-11.0, -6.7, -3.6], "optB88-vdW": [-11.2, -6.8, -3.7], "RPBE": [-8.4, -4.5, -1.8], "range": [2.8, 2.3, 1.9], "range_without_RPBE": [1.2, 1.0, 0.8]}}, "from_the_gas": {"about": "Of an ideal gas that is trapped at every collision, and then either leaves or takes this step, on 15 sites a nm².", "collisions_per_site_and_s_at_10_Pa": [4000.0, 3600.0, 3300.0], "log10_chance_per_collision": {"rev-vdW-DF2": [0.0, 0.0, -0.1], "r²SCAN+rVV10": [0.0, 0.0, 0.0], "optB88-vdW": [0.0, 0.0, -0.1], "RPBE": [-30.4, -26.9, -24.4], "range": [30.4, 26.9, 24.4], "range_without_RPBE": [0.0, 0.0, 0.1]}}}, "in_rev-vdW-DF2": {"apart": {"W((CH3)3CN)2(N(CH3)2)2*": "W to 2 Si and 1 W; N to 1 Si (×2)", "W(CH3C(CH2)(CH3)N)((CH3)3CN)(N(CH3)2)2*": "W to 3 Si and 1 W; C to 1 Si; N to 1 Si (×3)", "H*": "H to 1 Si"}, "along_the_path": {"before": {"eV_against_the_top_on_the_structures_mesh": -1.75, "parting_C16–H17_Å": 1.1, "bonded": "W to 2 Si and 1 W; N to 1 Si (×2)"}, "top": {"eV_against_the_top_on_the_structures_mesh": 0.0, "parting_C16–H17_Å": 1.52, "bonded": "W to 3 Si and 1 W; N to 1 Si (×2); C to 1 Si; H to 1 Si"}, "after": {"eV_against_the_top_on_the_structures_mesh": -1.57, "parting_C16–H17_Å": 3.24, "bonded": "W to 3 Si and 1 W; N to 1 Si (×2); C to 1 Si; H to 1 Si and 1 W"}}, "at_the_top": {"bonds_to_the_slab_Å": {"W1–Si(s)": [2.81, 3.09, 3.15], "W1–W(s)": [2.88], "N15–Si(s)": [1.75], "C16–Si(s)": [2.21], "H17–Si(s)": [1.74], "N43–Si(s)": [1.82]}, "own_bonds_Å": {"C2–C6": 1.54, "C6–C7": 1.54, "C6–C11": 1.53, "W1–N15": 2.0, "C6–N15": 1.5, "C16–C20": 1.57, "C20–C21": 1.54, "C20–C25": 1.54, "W1–N29": 1.77, "C20–N29": 1.45, "W1–N34": 1.97, "C30–N34": 1.45, "N34–C35": 1.46, "W1–N43": 2.46, "C39–N43": 1.48, "N43–C44": 1.48}, "bader_charge_e": -1.4, "bader_charges_e": {"W1": 1.95, "C2": 0.01, "C6": 0.35, "C7": 0.01, "C11": 0.03, "N15": -1.53, "C16": -0.36, "C20": 0.4, "C21": 0.02, "C25": 0.03, "N29": -1.08, "C30": 0.35, "N34": -1.08, "C35": 0.32, "C39": 0.3, "N43": -1.37, "C44": 0.29}, "work_function_eV": {"clean": 4.64, "with_it": 3.41}, "d_band_centre_of_the_bonded_atoms_when_clean_eV": -0.3, "largest_move_of_a_slab_atom_Å": 0.49, "wavenumbers_cm-1": "1411i 47 59 70 75 91 100 103 112 130 138 142 151 159 170 184 201 208 220 228 231 237 242 246 253 267 273 281 284 291 297 308 314 321 335 351 362 377 401 415 436 474 479 514 521 533 541 559 615 687 759 780 814 890 895 898 900 906 928 940 945 982 1005 1009 1015 1034 1044 1056 1069 1071 1097 1105 1119 1130 1143 1147 1157 1174 1195 1199 1202 1205 1233 1333 1335 1338 1341 1357 1367 1377 1386 1398 1404 1405 1409 1416 1416 1420 1422 1424 1426 1428 1431 1435 1435 1440 1441 1445 1449 1452 1459 1469 2860 2880 2890 2902 2906 2909 2921 2935 2938 2939 2943 2959 2972 2979 2983 2984 2991 3004 3008 3012 3021 3026 3027 3029 3032 3033 3033 3040 3055", "structure_Å": "W1 0.00 0.00 1.78; C2 -3.76 -1.66 2.71; H3 -4.16 -2.15 1.81; H4 -3.93 -0.58 2.61; H5 -4.36 -2.03 3.56; C6 -2.28 -1.99 2.93; C7 -2.10 -3.51 2.92; H8 -2.69 -3.95 3.75; H9 -2.45 -3.95 1.98; H10 -1.05 -3.79 3.07; C11 -1.86 -1.46 4.31; H12 -1.78 -0.36 4.32; H13 -2.61 -1.76 5.05; H14 -0.90 -1.88 4.62; N15 -1.45 -1.37 1.84; C16 -1.46 3.88 2.17; H17 -2.24 3.46 0.94; H18 -0.48 4.34 2.39; H19 -2.23 4.58 2.52; C20 -1.55 2.54 2.99; C21 -3.01 2.09 3.12; H22 -3.64 2.93 3.46; H23 -3.39 1.74 2.16; H24 -3.09 1.28 3.85; C25 -1.02 2.86 4.41; H26 -1.06 1.95 5.04; H27 -1.64 3.64 4.88; H28 0.02 3.22 4.38; N29 -0.76 1.46 2.45; C30 1.37 -0.52 4.48; H31 1.16 0.55 4.59; H32 0.81 -1.06 5.27; H33 2.45 -0.70 4.68; N34 1.00 -0.99 3.16; C35 1.40 -2.37 2.93; H36 1.01 -3.03 3.73; H37 1.03 -2.74 1.96; H38 2.50 -2.47 2.92; C39 2.02 2.64 2.30; H40 1.22 3.18 1.78; H41 2.97 3.18 2.13; H42 1.81 2.62 3.38; N43 2.11 1.25 1.80; C44 3.34 0.64 2.38; H45 3.36 -0.44 2.20; H46 3.37 0.84 3.46; H47 4.24 1.09 1.93; W(s) 0.24 -0.25 -1.08; Si(s) -0.61 2.06 -0.52; Si(s) -1.55 -1.65 0.12; Si(s) 2.21 1.18 -0.02; Si(s) -1.01 4.29 0.05"}}, "notes": ["Whatever has over nine atoms other than H is in a wider cell than the rest. Each energy is taken against its own cell's clean slab."], "run_times": ["a search for a fragment's poses with the learned potential PET-MAD (159 atoms): 2,434 s on 16 vCPUs (AMD EPYC).", "a search for a step's saddles with the learned potential PET-MAD, 2 runs (159 atoms): 1,789 to 3,913 s each on 16 vCPUs (AMD EPYC, Intel Xeon).", "rev-vdW-DF2 search for a saddle and its ends in our DFT code, with the learned potential PET-MAD choosing the steps, 3 runs (159 atoms): 704 to 1,240 s each on 16 vCPUs (AMD EPYC, Intel Xeon).", "rev-vdW-DF2 relaxation of a slab in our DFT code (112 atoms): 51 s on 16 vCPUs (AMD EPYC).", "rev-vdW-DF2 single point on a slab in our DFT code, with a search for lower electronic states, 3 runs (112 to 159 atoms): 35 to 368 s each on 16 vCPUs (AMD EPYC).", "r²SCAN+rVV10 single point on a slab in our DFT code, with a search for lower electronic states, 2 runs (112 to 159 atoms): 165 to 209 s each on 16 vCPUs (AMD EPYC).", "optB88-vdW single point on a slab in our DFT code, with a search for lower electronic states, 2 runs (112 to 159 atoms): 110 to 210 s each on 16 vCPUs (AMD EPYC, Intel Xeon).", "RPBE single point on a slab in our DFT code, with a search for lower electronic states, 2 runs (112 to 159 atoms): 62 to 92 s each on 16 vCPUs (AMD EPYC, Intel Xeon).", "searches for saddles and their ends with a learned potential, and not DFT (159 atoms): 34 s on one shared H100.", "rev-vdW-DF2 force constants of an adsorbate by finite differences in our DFT code, 8 runs (159 atoms): 753 to 2,649 s each on 16 vCPUs (AMD EPYC, Intel Xeon)."]}